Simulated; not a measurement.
{"film": "amorphous In–Ti oxide (In:Ti = 5:1)", "defect": "an oxygen vacancy", "series": "Oxygen vacancies in amorphous In–Ti oxide (In:Ti = 5:1), from site to site", "method": "Plane-wave PAW DFT in our DFT code, at the one k-point (¼, ¼, ¼) and at the film's own fixed lattice. r²SCAN found the structures, with the middle of a smooth cutoff at 330 eV in the searches and then at 540 eV. HSE06, DD-PBE0 and HISS are single points at those structures, at 510 eV. DD-PBE0 has 1/ε∞ = 0.24 of exact exchange, by the film's calculated ε∞, and HISS is a double range-separated hybrid. An even number of electrons was relaxed without spin, and then tested for a lower magnetic state in r²SCAN, but in the hybrids' single points only at saddles with a narrow gap, and where Ti has about a fifth or more of r²SCAN's highest filled level. \"HSE06, relaxed\" is no single point, but has each structure converged again in HSE06. At each charge DFT relaxed starting structures about the site, and for a full shell that stayed there a learned potential proposed more. The lowest form at the site was taken, which needn't be the lowest in the cell. Where hops were searched, it then settled, step by step, into any lower minimum that it reaches with its electrons kept, either over less than 0.2 eV or, if that minimum is no hop away, by a way no higher than its lowest hop. Values are for the settled form unless they say otherwise. No search was made for single electrons on one or two Ti ions, which r²SCAN may not hold. A vacancy lies at that O site of the perfect film which is left over when all O are matched to those by the least movement, so it can move while trapped electrons stay on some of the same metals. An ionised one often settles at another site, and its main level then includes that move. Annealing, which wasn't done, would let an ionised one find lower sites and the glass close up further about it, and so raise its levels. Where no other start held two electrons, some moved metals or an O by 1 to 3 Å to make room for them, and how fast such a form arises is unknown. A formation energy has the Fermi level at the conduction edge, counts O from ½O₂ and H from ½H₂ at rest, and has Kumagai and Oba's correction for a charge's images. A level (q/q′) is the Fermi level at which those charges tie. Levels are counted from the same method's conduction edge in the perfect cell, with its atoms at rest, so a negative one is in the gap and a positive one in the band. That edge is at Γ, from a 2×2×2 mesh. Electrons that spread over more than a quarter of the atoms are the band's, and give no value. Atoms' shares and charges, lengths and harmonic wavenumbers are r²SCAN's. A free energy adds the ideal gas and three modes for each atom that comes or goes, and no other change in the film's vibrations or edges. To see whether the glass itself had relaxed, each full shell's form was undone, with any missing O put back in the best of up to 25 holes. A form one hop away wasn't, and may include such a gain. It's the end of one of the lowest few hops, and others may end lower. A metal counts as bonded to O and to H within 2.65 and 2.45 Å for In and 2.55 and 2.3 Å for Ti. A bond to O is broken or made if it passes that by 0.15 Å on both sides. Coordinates are in Å from the O, the vacant site, the H or the middle of two H.", "film's_making": "The film is modelled by 6 cubic and periodic cells of 155 atoms, with no surface and no hydrogen of their own. They're fully oxidised (In at +3, Ti at +4), so no cation dopes them, and they have no carriers. A learned potential cooled each from a melt, at 30 K/ps from 1,900 to 700 K, at no pressure. Its cations began mixed at random, and cells so small can't show whether they would separate. 1 more of this film's cells was dropped for beginning to crystallise. r²SCAN relaxed the cells to zero pressure, though a cube keeps a shear stress, mostly of 1 to 2 GPa, and aged them: it put a vacancy (neutral, and +2) or a proton at each O, or a hydride beside each metal atom, relaxed, undid that and relaxed again, and kept forms that were over 0.04 eV lower with no O–O or metal–metal bond. A wider search can still find lower ones. A sputtered or ALD film isn't made so, and its structure may differ.", "known_errors": "A random sample of defects was repeated, across some tens of amorphous oxides of In or Sn with various other cations. At the same structures, 34 r²SCAN levels differed in VASP by 0.03 eV, and 70 formation energies by 0.05 (root mean squares; 2 and 4% of the gap). From each method's conduction edge, 136 levels lay on average 0.53 eV higher in r²SCAN than in the RPA with G₀W₀'s edge, and 0.38 higher in HSE06 (20 and 14% of G₀W₀'s gap). DD-PBE0's and HISS's differed from the RPA's by 2 and 4% of it (root mean squares), though their gaps are 19 and 23% wider. None of those was a one-electron level, or that of a hydroxyl's own search. The following tests are of the same methods in amorphous In–Ga–Zn oxides, and not in this film. At 34 sites r²SCAN's search was repeated with twice the effort and another seed. Of their 60 forms, 49 kept their energy within 0.05 eV. Seven came out lower, by up to 0.4 eV (about 30% of r²SCAN's gap), and four higher, by up to 0.75. Forms in five compositions were relaxed again in cells eight times as large, in r²SCAN at the lower cutoff and with no new search. Some bare vacancies then gave their electrons to the band, and fell by 0.4 to 1.5 eV (30% of r²SCAN's gap or more), so the small cell can hold forms that a film wouldn't. They were all three neutral ones whose filled level lay within 0.3 eV of the conduction edge, three of 13 from there to 0.7, and seven of nine at +1 within 0.6, but none of 13 deeper forms. With electrons kept at the defect, 39 levels moved by 0.05 eV (root mean square; 4% of that gap), and 81 formation energies by 0.06, but 20 others, in which more than five atoms move over 0.5 Å, by 0.18 (15%). Where the ionised vacancy barely stays at its site, how far it settles depends on the search. ", "lab_check": "Nothing that this method gives for defects in this film has been checked against measurements. Against six measured amorphous oxides with Sn or Mg, HSE06's gaps were on average 31% too narrow, and HISS's and DD-PBE0's 12 and 15% off (root mean squares). What follows is of the same method in oxides of In, Ga and Zn alone. We found no measured thermodynamic level or formation energy of this defect in an amorphous film, so those and their trends with composition are unchecked. In crystalline ZnO, each method makes the vacancy deep, with no stable +1 charge, as is observed. Its filled level's depth there was 32% (1.0 eV) less than its absorption peak's energy in HSE06, which misses our bar of 0.8 eV, and 9 to 11% less in DD-PBE0 and HISS. With no bar set, 53 neutral vacancies' filled levels in amorphous InGaZnO₄ were compared with the mean optical depths of states in two sorts of transistor, which were put down to vacancies only by comparison with DFT. On average HSE06's were 17 and 31% too shallow, DD-PBE0's 36 and 13% too deep, and HISS's within 15%. HSE06's gap of amorphous InGaZnO₄ is 21% under measured ones, and DD-PBE0's and HISS's are 8 to 9% over.", "cell": {"atoms": "In50 Ti10 O95", "side_Å": 12.61, "film's_density_g/cm³": 6.37}, "site": "cell 5, site 75 (In3), an O that was chosen at random, apart from its cell's others", "that_O_in_the_perfect_film": {"its_metals_(and_how_many_O_each_has)": "In at 2.08 Å (5 O), In at 2.14 Å (6 O), In at 2.21 Å (5 O)", "Bader_charge_e": -1.28, "electron's_potential_energy_over_the_mean_at_O_eV": 0.21, "atoms_within_3.5_Å_xyz": "O 0.00 0.00 0.00; In 1.89 -0.78 -0.36; In -1.44 -1.57 -0.23; In -0.23 2.19 0.23; O -0.45 -1.96 -2.16; O -2.51 -0.82 1.35; O 0.00 2.38 -1.88; O 1.29 2.29 1.56; O 2.58 0.86 -1.52; O -2.33 2.36 -0.04; In -1.18 -0.72 3.02; O 0.96 -0.22 3.17; O 2.01 -2.42 1.07; Ti 1.36 1.53 -2.83"}, "cell's_gap_eV": {"r²SCAN": 1.74, "HSE06": 2.69, "DD-PBE0": 3.3, "HISS": 3.6, "HSE06, relaxed": 2.76}, "calculated_static_permittivity_in_the_correction": 18.1, "charges": [{"charge": "+2", "starting_structures": "26, of which 4 went to another place or bonding", "film's_change": {"furthest_move": "In by 1.00 Å", "move_over_0.5_Å": "1 In and 1 O", "bonds_broken": "2 In–O", "bonds_made": "1 In–O and 1 Ti–O"}, "atoms_within_3.5_Å_xyz": "In -1.69 -1.84 -0.20; In -0.16 2.66 0.19; O -0.58 -1.88 -1.99; O 2.38 0.75 -1.34; O -2.46 -0.74 1.27; O 1.25 2.12 1.50; O -0.08 2.27 -1.86; In 2.86 -1.05 -0.38; O 1.88 -2.22 1.08; O -2.28 2.43 0.04; Ti 1.31 1.36 -2.75; O 0.88 -0.18 3.23; In -1.30 -0.74 3.10", "formation_energy_eV": {"r²SCAN": 3.68, "HSE06": 3.64, "DD-PBE0": 4.23, "HISS": 4.52, "HSE06, relaxed": 3.71}, "of_which_the_images'_correction_in_r²SCAN_eV": 0.29, "a_lower_form_one_hop_away": {"hop": "the vacancy moves", "barrier_in_r²SCAN_eV": 0.5, "formation_energy_eV": {"r²SCAN": 2.19, "HSE06": 2.33, "DD-PBE0": 2.9, "HISS": 3.32, "HSE06, relaxed": 2.4}}}, {"charge": "+1", "starting_structures": "5, of which 1 gave electrons to the conduction band", "trapped_electrons": {"of_the_highest_filled_level": "In with 4 O has 33% (and gains 0.46 e), In with 5 O has 6% (and gains 0.11 e)", "closest_of_those_metals": "In–In at 3.63 Å, against 3.43 in the perfect film"}, "film's_change": {"furthest_move": "In by 0.49 Å"}, "trapped_electrons'_Kohn–Sham_level_eV": {"r²SCAN": -0.68, "HSE06": -1.1, "DD-PBE0": -1.7, "HISS": -1.59, "HSE06, relaxed": -1.11}, "formation_energy_eV": {"r²SCAN": 3.85, "HSE06": 3.78, "DD-PBE0": 4.07, "HISS": 4.46, "HSE06, relaxed": 3.81}, "of_which_the_images'_correction_in_r²SCAN_eV": 0.09}, {"charge": "0", "starting_structures": "28", "trapped_electrons": {"of_the_highest_filled_level": "In with 4 O has 19% (and gains 0.58 e), In with 4 O has 18% (and gains 0.53 e)", "closest_of_those_metals": "In–In at 2.72 Å, against 3.43 in the perfect film"}, "has_settled_at_another_O_site": {"its_metals_(and_how_many_O_each_has)": "Ti at 2.13 Å (5 O), In at 2.18 Å (5 O), In at 2.20 Å (6 O), In at 2.24 Å (7 O)", "Bader_charge_e": -1.3, "electron's_potential_energy_over_the_mean_at_O_eV": 0.28}, "from_the_chosen_site_Å": 3.85, "film's_change": {"furthest_move": "O by 2.79 Å", "move_over_0.5_Å": "3 O and 2 In", "bonds_broken": "3 In–O and 1 Ti–O", "bonds_made": "3 In–O and 2 Ti–O"}, "atoms_within_3.5_Å_xyz": "O 1.74 -0.51 -0.31; O -2.09 -0.69 -0.76; Ti -1.17 -2.05 0.16; O -0.18 -1.75 1.66; In 1.79 1.10 -1.50; O 0.02 2.33 -1.29; In -2.01 1.72 -0.62; O -1.64 1.95 1.36; In 2.48 0.10 1.54; O 0.85 0.64 2.72; O 0.50 -1.04 -2.76; O 0.04 -2.89 -0.94; In -0.97 -0.52 3.22; In 2.32 -2.51 -0.37", "trapped_electrons'_Kohn–Sham_level_eV": {"r²SCAN": -0.88, "HSE06": -1.45, "DD-PBE0": -2.06, "HISS": -2.0, "HSE06, relaxed": -1.54}, "formation_energy_eV": {"r²SCAN": 3.33, "HSE06": 3.04, "DD-PBE0": 3.04, "HISS": 3.38, "HSE06, relaxed": 3.06}, "formation_energy_at_the_chosen_site,_before_it_settles_eV": {"r²SCAN": 3.41, "HSE06": 3.15, "DD-PBE0": 3.15, "HISS": 3.51, "HSE06, relaxed": 3.15}}], "level_(+2/0)_from_the_conduction_edge_eV": {"r²SCAN": -0.17, "HSE06": -0.3, "DD-PBE0": -0.59, "HISS": -0.57, "HSE06, relaxed": -0.32}, "that_level_with_the_lower_forms_one_hop_away_eV": {"r²SCAN": 0.57, "HSE06": 0.36, "DD-PBE0": 0.07, "HISS": 0.03, "HSE06, relaxed": 0.33}, "stable_charge_at_the_conduction_edge,_before_any_hop": {"r²SCAN": "0", "HSE06": "0", "DD-PBE0": "0", "HISS": "0", "HSE06, relaxed": "0"}, "those_methods_agree_on_it": true, "levels_with_every_charge_at_the_chosen_site_eV": {"(+2/0)": {"r²SCAN": -0.13, "HSE06": -0.24, "DD-PBE0": -0.54, "HISS": -0.51, "HSE06, relaxed": -0.28}, "(+2/+1)": {"r²SCAN": 0.17, "HSE06": 0.14, "DD-PBE0": -0.15, "HISS": -0.06, "HSE06, relaxed": 0.1}, "(+1/0)": {"r²SCAN": -0.44, "HSE06": -0.62, "DD-PBE0": -0.92, "HISS": -0.95, "HSE06, relaxed": -0.65}}, "correlation_energy_U_there,_the_second_electron's_level_less_the_first's_eV": {"r²SCAN": -0.61, "HSE06": -0.76, "DD-PBE0": -0.77, "HISS": -0.9, "HSE06, relaxed": -0.75}, "notes": ["In r²SCAN, HSE06, DD-PBE0, HISS and relaxed HSE06, the other charge is the stable one after that hop."], "note_on_the_runs": "A run of rough relaxations has up to four, with the time of all and the steps of the longest.", "run_times": ["rough r²SCAN relaxations of a search, in our DFT code, 36 runs (154 to 155 atoms): 64 to 1,782 s each on 4 vCPUs (AMD EPYC, Intel Xeon).", "relaxations with a learned potential, and not DFT, 2 runs (154 atoms): 6 s each on one shared H100.", "r²SCAN relaxation and single point, in our DFT code, 5 runs (154 to 155 atoms): 232 to 690 s each on 8 vCPUs (AMD EPYC, Intel Xeon).", "single points in HSE06, DD-PBE0, HISS, with the search for lower states, in our DFT code, 4 runs (154 atoms): 43 to 109 s each on one H100.", "HSE06 relaxation and single point, in our DFT code, 4 runs (154 atoms): 24 to 43 s each on one H100.", "the molecule O₂ in each method, in our DFT code (2 atoms): 331 s on 8 vCPUs (AMD EPYC 9755).", "r²SCAN force constants by finite differences, in our DFT code (155 atoms): 371 s on 8 vCPUs (Intel Xeon).", "single points in HSE06, DD-PBE0, HISS, with the search for lower states, in our DFT code (155 atoms): 1,399 s on 16 vCPUs (Intel Xeon).", "HSE06 relaxation and single point, in our DFT code (155 atoms): 822 s on 16 vCPUs (Intel Xeon).", "single points in r²SCAN, HSE06, DD-PBE0, HISS, with the search for lower states, in our DFT code (155 atoms): 158 s on one H100.", "single points in HSE06, with the search for lower states, in our DFT code (155 atoms): 47 s on one H100."]}